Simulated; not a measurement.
{"formula": "CaFeIrSi2", "space_group": "I-4m2", "property": "magnetic moments under pressure", "method": {"name": "r²SCAN, from cells of slightly less and more volume with the shape and atoms relaxed, at 0 K", "program": "dft", "known_error": "In our tests of r²SCAN on three strongly magnetic metals, the net moment's fall with pressure was within 12% of the measured one in two of them, but three times too small in YFe₂, and in 29 crystals whose d ln m/d ln V was 1 or more, another meta-GGA found no magnetic order in half, and typically differed by a factor of two in the rest."}, "notes": ["The values leave out spin–orbit coupling.", "The remaining notes are on the crystal's structure and ground state.", "r²SCAN puts the magnetic metals Cr, Fe and Co too low in energy beside many of their compounds, so one that has been made can seem unstable, most of all where that element is among its competing phases.", "r²SCAN can give a metal moments that are too large, or that the real one lacks, and can choose the wrong order."], "caution": "The crystal's structure or ground state is in some doubt; see the notes after the results.", "structure": {"cell": {"a": 4.008, "c": 10.112}, "sites": [["Ca", "2a", 0, 0, 0], ["Fe", "2c", 0, 0.5, 0.25], ["Ir", "2d", 0, 0.5, 0.75], ["Si", "4e", 0, 0, 0.375]], "relaxed_in": "r²SCAN", "starting_structure": "a calculated one, made by putting other elements into a structure from the Materials Project or the Crystallography Open Database and relaxing it with the learned potential PET-OMat"}, "values": {"log_moment_slope_with_log_volume": 1.3, "hydrostatic_bulk_modulus_GPa": 123}, "ground_state": {"method": "r²SCAN", "program": "dft", "energy_above_hull_meV_per_atom": 23, "magnetic_order": "antiferromagnetic"}, "notes_on_the_results": {"notes": ["With 2% less and more volume (steps of 0.02 in ln V), and the shape and atoms relaxed, in the same magnetic order, the pressure changes by +2.59 and −2.32 GPa, which is a bulk modulus of 123 GPa. Each 1% of volume changes a by 0.31% and c by 0.39%.", "The integral of the spin density's size, which is 0.54 μB per atom, changes by −2.81% when squeezed and by +2.40% when stretched, so d ln m/d ln V is 1.30.", "The remaining notes are on the crystal's structure and ground state.", "In its magnetic order, a distortion strains the crystal by up to 0.6% and shifts atoms by up to 0.02 Å, which is averaged out in the structure that is given."]}, "run_times": {"this_property": ["r²SCAN relaxation in a fixed cell, 7 runs (10 atoms, 576 k-points, spin-polarised): from 43 s (2 steps) to 71 s (5 steps) on 16 vCPUs (AMD EPYC), summing to 6.4 min."]}}